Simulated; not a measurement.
{"formula": "V3Ge", "space_group": "Pm-3n", "property": "the thermal expansion, the Grüneisen parameter, and the volume and bulk modulus when warm", "method": {"name": "quasi-harmonic phonons, starting from the crystal as relaxed in r²SCAN", "program": "The DFT code; the learned potential PET-OMat", "settings": {"functional": "r2SCAN", "axes": false}, "run_in": "r²SCAN", "in_general": "Phonons at a few wavevectors are calculated with the crystal pulled and pushed, after relaxing it in the chosen functional. Grüneisen's relation gives the expansion, at the volume of 0 K. Further anharmonicity and magnetic disorder are left out. For 50 simple crystals at 300 K, PBEsol and r²SCAN were typically 5–10% off measurement, and one time in ten a quarter off (Adachi, 2009; Corruccini and Gniewek, 1961; others). The DFT code gives the forces and stresses. Our own scripts take the compliance and the phonons by finite differences, and sum over the modes. Learned potentials, on structures that they relaxed, usually guide the choice of wavevectors and swelling."}, "structure": {"cell": {"a": 4.735}, "sites": [["V", "6c", 0.25, 0, 0.5], ["Ge", "2a", 0, 0, 0]], "relaxed_in": "r²SCAN", "starting_structure": "a measured one from the Crystallography Open Database"}, "values": {"mean_linear_thermal_expansion_at_300_K_by_r²SCAN_in_10⁻⁶/K": null, "mean_linear_thermal_expansion_from_300_to_1000_K_by_r²SCAN_in_10⁻⁶/K": null, "mean_Grüneisen_parameter_at_300_K_by_r²SCAN": null, "thermal_pressure_coefficient_at_300_K_by_r²SCAN_in_MPa/K": null, "Reuss_bulk_modulus_at_300_K_by_r²SCAN_in_GPa": null, "heat_capacity_at_constant_pressure_at_300_K_by_r²SCAN_in_J/(K·mol_of_atoms)": null, "volume_at_300_K_with_vibrations_by_r²SCAN_in_Å³_per_atom": null, "mean_linear_thermal_expansion_at_300_K_in_the_full_quasi-harmonic_approximation_by_r²SCAN_in_10⁻⁶/K": null, "share_of_the_positive_part_of_the_expansion_at_300_K_that_modes_with_a_negative_Grüneisen_parameter_cancel_by_r²SCAN_in_%": null}, "notes_on_the_results": {"notes": ["Thermal expansion, quasi-harmonic to first order, in the DFT code with r²SCAN. The expansion isn't settled, since in at least one of its runs a moment ended 0.5 μB from its value in the relaxed crystal, because either the moments are delicate or that run settled in another magnetic state."]}, "run_times": {"this_calculation": ["The learned potential PET-OMat, relaxation, and quasi-harmonic phonons in supercells (8-atom unit cell): 58 s on 4 vCPUs (AMD EPYC).", "r²SCAN single point, 6 runs (8 atoms, 864 k-points, spin-polarised): 44 to 53 s each on 4 vCPUs (Intel Xeon), summing to 4.8 min.", "r²SCAN single point, 4 runs (16 atoms, 128 k-points, spin-polarised): 1.9 to 9.3 min each on 16 vCPUs, summing to 17 min.", "Together these used 4.8 vCPU-hours."]}}